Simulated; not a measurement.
{"formula": "C14H16CuN2O6", "space_group": "P2_1/c", "property": "altermagnetism and spin splitting", "method": {"name": "r²SCAN+rVV10", "program": "dft", "known_error": "Its classing of a given order agreed with a second analysis for all 137 antiferromagnets in our tests, and r²SCAN overstated the largest splitting by 40% in the one metal that we set against photoemission (Yang et al., arXiv:2405.12575)."}, "notes": ["These values belong to the calculated collinear order, which may well not be the real one, and another order would have others.", "The remaining notes are on the crystal's structure and ground state.", "r²SCAN binds monovalent Cu in oxides too weakly against divalent Cu and the metal, by about 0.1 eV for each Cu atom in our test against measurement. So it makes Cu₂O unstable against CuO and Cu, though the real one is stable.", "Without a U, the gap in r²SCAN+rVV10 of a compound with moments on an open d shell can be several times too narrow.", "r²SCAN+rVV10 can choose the wrong magnetic order, or give one to a crystal that really has none."], "caution": "The crystal's structure or ground state is in some doubt; see the notes after the results.", "values": {"is_altermagnet": true, "largest_spin_moment_within_a_sphere_μB": 0.67, "wave_type": "d", "mean_splitting_in_the_top_1_eV_of_filled_states_eV": 0.002, "mean_splitting_in_the_bottom_1_eV_of_empty_states_eV": 0.0, "largest_splitting_in_those_filled_states_eV": 0.006, "is_clearly_below_other_sorts_of_order": false, "best_other_order_less_best_altermagnet_meV_per_magnetic_atom": null}, "structure": {"cell": {"a": 9, "b": 8.404, "c": 11.555, "beta": 126.73}, "sites": [["N", "4e", 0.2471, 0.0674, 0.0545], ["H", "4e", 0.0258, 0.1454, 0.2073], ["H", "4e", 0.1046, 0.5134, 0.8021], ["H", "4e", 0.1287, 0.1755, 0.8581], ["H", "4e", 0.158, 0.0288, 0.6367], ["H", "4e", 0.2901, 0.0431, 0.5697], ["H", "4e", 0.279, 0.7057, 0.3404], ["H", "4e", 0.3847, 0.5335, 0.7561], ["H", "4e", 0.4281, 0.2287, 0.4173], ["Cu", "2a", 0, 0, 0], ["C", "4e", 0.1463, 0.6787, 0.0266], ["C", "4e", 0.2535, 0.5356, 0.1242], ["C", "4e", 0.2584, 0.1508, 0.9616], ["C", "4e", 0.403, 0.0333, 0.1853], ["C", "4e", 0.4119, 0.6668, 0.3693], ["C", "4e", 0.4226, 0.5803, 0.2713], ["C", "4e", 0.4267, 0.2031, -0.0038], ["O", "4e", 0.1068, 0.6812, 0.9024], ["O", "4e", 0.1162, 0.0597, 0.2422], ["O", "4e", 0.1023, 0.7165, 0.5795]], "relaxed_in": "r²SCAN+rVV10", "starting_structure": "a measured one from the Crystallography Open Database"}, "ground_state": {"method": "r²SCAN+rVV10", "program": "dft", "energy_above_hull_meV_per_atom": 173, "magnetic_order": "antiferromagnetic", "kind_of_order_is_decided_in_this_method": false}, "notes_on_the_results": {"notes": ["In the calculated order, spins are opposed in all of the Cu–Cu pairs at 7.14 Å and in all at 8.36 Å. The real crystal's pattern can be another.", "It is an altermagnet, of d-wave type. No translation or inversion takes one spin's atoms to the other's, but a twofold screw rotation does. So the two spins' bands are split, with a sign that changes across two surfaces through Γ. Of the orders that were searched, the best that isn't an altermagnet came out no higher than it. That compares the best order of each sort on the structure and k-points of the search's rougher runs, and so leaves out what each gains by relaxing. An order that alternates from cell to cell is no altermagnet. For each of the 7 distinct ways to double the cell, the one that is most like this order was also run, with no atom moved from this order's own relaxed structure. The lowest of those, which alternates across the (1 0 −1) planes, lies within 0.5 meV per Cu of it, which is too close to rank.", "The splittings leave out spin–orbit coupling, and are between each band and the same band of the other spin at its k-point. A mean splitting is over a mesh of 251 k-points that is skewed to keep off the planes where symmetry allows no splitting. The largest splitting found in the top 1 eV of the filled states is 0.006 eV, between −0.60 and −0.60 eV from the valence top, at a point near k = (0.2, 0.25, 0). Bands are paired in order of energy, which understates a splitting where they cross. Here k is in the reciprocal axes of the conventional cell.", "The remaining notes are on the crystal's structure and ground state.", "The magnetic order is undecided, since the lowest states are too close to rank with confidence. The spins lie 7.1 Å or more apart and hardly couple, so they would be paramagnetic at all but the lowest temperatures."]}, "run_times": {"this_property": ["r²SCAN+rVV10 single point with band energies (78 atoms, 60 k-points, bands at 125 k-points, spin-polarised): 2.0 min on 16 vCPUs (AMD EPYC).", "r²SCAN+rVV10 single point, 8 runs (spin-polarised): from 40 s to 58 s (both of those: 156 atoms, 16 k-points) on 16 vCPUs (AMD EPYC), summing to 6.8 min.", "Together these used 2.3 vCPU-hours."]}}